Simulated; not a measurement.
{"formula": "YbUSi2O7", "space_group": "C2", "property": "relaxed structure and formation energy", "method": {"name": "r²SCAN+U (U = 1 eV on uranium)", "program": "dft", "known_error": "On oxides and halides of Ce and uranium in our tests, it missed measured formation enthalpies by 0.04 eV per atom on average."}, "notes": ["The values with spin–orbit coupling rest on a further run, with no atom moved and the spins started along c. All the others leave it out.", "The hull is built from a list of measured and predicted phases of these elements, in the same method. Most of those were relaxed by a learned potential and then loosely by DFT, which in a few left the potential's cell as it was.", "The energies of the metals with a U, and of O₂, F₂ and Cl₂, each have a shift that is fitted to measured formation enthalpies.", "The states at the Fermi level are averaged over about 0.1 eV.", "A label such as O1 counts that element's sites, in the structure's order.", "Our list of phases has no other structure of this formula, so none was compared.", "r²SCAN binds trivalent Yb too weakly, by about 0.6 eV for each Yb atom beyond its usual error, and divalent YbCl₂ by 0.4, in our tests against measurement. It also puts Yb's filled 4f levels too high, which narrows the gap of a compound of divalent Yb or closes it.", "The moments on uranium are the spins alone, without the orbital moment, which opposes the spin and is usually as large or larger. The real moments on uranium, and their order, may be quite different, or they may vanish.", "Uranium has no stable isotope, so this crystal is radioactive.", "The formation energy isn't corrected for spin–orbit coupling.", "r²SCAN+U can choose the wrong magnetic order, or give one to a crystal that really has none."], "caution": "Some of these results are doubtful; see the notes after them.", "structure": {"cell": {"a": 7.007, "b": 9.136, "c": 4.75, "beta": 101.46}, "sites": [["Yb", "2a", 0, 0, 0], ["U", "2a", 0, 0.6095, 0], ["Si", "4c", 0.2152, 0.3069, 0.4154], ["O", "2b", 0, 0.3197, 0.5], ["O", "4c", 0.1262, 0.8035, 0.2843], ["O", "4c", 0.2408, 0.4521, 0.2266], ["O", "4c", 0.2305, 0.159, 0.2295]], "relaxed_in": "r²SCAN+U (U = 1 eV on uranium)", "before_relaxation": {"source": "a calculated one from the Alexandria database", "space_group": "C2", "cell": {"a": 7.005, "b": 9.095, "c": 4.8, "beta": 101.69}, "sites": [["Yb", "2a", 0, 0, 0], ["U", "2a", 0, 0.6136, 0], ["Si", "4c", 0.2147, 0.301, 0.4136], ["O", "2b", 0, 0.2874, 0.5], ["O", "4c", 0.1248, 0.8019, 0.2845], ["O", "4c", 0.2238, 0.4529, 0.229], ["O", "4c", 0.2435, 0.1562, 0.2208]]}}, "values": {"formation_energy_eV_per_atom": -3.36, "energy_above_hull_meV_per_atom": 1, "band_gap_eV": 0.0, "states_at_fermi_level_per_eV_per_atom": 0.46, "unenhanced_sommerfeld_coefficient_mJ_per_K2_per_mol_of_atoms": 1.07, "density_g_per_cm3": 6.46, "volume_Å3_per_atom": 13.55, "magnetic_order": "ferromagnetic", "kind_of_order_is_decided_in_this_method": false, "net_moment_μB_per_formula_unit": 2.0, "band_gap_with_spin_orbit_eV": 0.0, "states_at_fermi_level_with_spin_orbit_per_eV_per_atom": 0.55, "dimensions_of_bonding": 3, "is_polar": true, "nearest_neighbours_Å": {"Si–O": 1.63, "Yb–O": 2.28, "U–O": 2.3}, "neighbours": {"Yb": "6 O (2 at 2.28, 2 at 2.31 and 2 at 2.33 Å)", "U": "6 O (2 at 2.30, 2 at 2.31 and 2 at 2.40 Å)", "Si": "4 O (3 at 1.63 and 1 at 1.64 Å) [SiO₄ tetrahedron]", "O1": "2 Si at 1.64 Å (172° apart)", "O2, O3 and O4": "1 Si at 1.63 Å, 1 U at 2.30 to 2.40 Å and 1 Yb at 2.28 to 2.33 Å"}, "shortest_distances_of_other_pairs_Å": {"Si–Si": 3.27, "Yb–Si": 3.54, "U–Si": 3.55, "Yb–U": 3.57}, "lowest_mixture_of_other_formulas": [{"formula": "USiO4", "space_group": "I4_1/amd", "share_of_atoms": 0.545, "formation_energy_eV_per_atom": -3.413, "structure_is_from": "the Materials Project"}, {"formula": "Yb3SiO6", "space_group": "Cmc2_1", "share_of_atoms": 0.303, "formation_energy_eV_per_atom": -3.547, "structure_is_by_analogy": true}, {"formula": "SiO2", "space_group": "P3_221", "share_of_atoms": 0.136, "formation_energy_eV_per_atom": -3.12, "structure_is_from": "the Materials Project"}, {"formula": "Si", "share_of_atoms": 0.015}], "energy_above_that_mixture_meV_per_atom": 1}, "notes_on_the_results": {"notes": ["DFT reaches this structure both by itself and after a learned potential has taken the relaxation's first steps. No distortion of lower symmetry was looked for, except any that an order of spins or orbitals brings, so the crystal may be unstable against one.", "Through its 6 O, Yb shares edges with 3 U, and corners with 6 Si. Through its 6 O, U shares edges with 3 Yb, and corners with 6 Si. Through its 4 O, Si shares corners with 3 Yb, 3 U and 1 Si (Si–O–Si 172°).", "The formation energy is relative to fcc Yb, uranium's fitted energy, diamond Si and O₂'s fitted energy.", "The magnetic order is undecided, since the lowest states are too close to rank with confidence.", "Occupations of the f shells' natural orbitals, out of 1 for each spin, with U = 1 eV on uranium: U, majority 0.99 × 2, 0.49, 0.08, 0.05, 0.04, 0.03 and minority 0.06 × 2, 0.05, 0.03, 0.02 × 2, 0.01. These 5f orbitals are found without spin–orbit coupling, which would mix them, so the real states are combinations of them.", "The electrons with a U may settle in several states, and this is the lowest that a search found in this cell.", "Any gap is under 0.05 eV. Its Fermi level lies about 0.2 eV below a gap of about 0.8 eV, with 1 hole between them for every 11 atoms.", "The crystal comes out as a metal with its U, which suits insulators: a U favours moments, and an order of charges or orbitals that would open a gap can be missed."]}, "run_times": {"relaxation_and_ground_state": ["The learned potential PET-OMat, first guess at the structure, which DFT may not use (11 atoms): 9 s on 4 vCPUs (AMD EPYC).", "r²SCAN+U single point, 7 runs (11 atoms): from 98 s (36 k-points, spin-polarised, light settings) to 7.5 min (75 k-points, spin-polarised) on 4 vCPUs (Intel Xeon), summing to 26 min.", "r²SCAN+U single point, 19 runs (spin-polarised): from 74 s (11 atoms, 200 k-points, light settings) to 24 min (44 atoms, 60 k-points, light settings) on 16 vCPUs, summing to 72 min.", "r²SCAN+U search for the lowest filling of the orbitals, 3 runs (11 atoms, spin-polarised, light settings): from 59 s (16 k-points) to 2.7 min (3×3×3 k-mesh) on 4 vCPUs (Intel Xeon), summing to 5.8 min.", "r²SCAN+U relaxation, 3 runs (11 atoms, spin-polarised): from 1.9 min (120 k-points, 2 steps) to 11 min (288 k-points, 11 steps) on 16 vCPUs (Intel Xeon), summing to 16 min.", "r²SCAN+U single point with band energies, 2 runs (11 atoms, 588 k-points, spin-polarised): 94 s (bands at 16 k-points) and 6.3 min (bands at 405 k-points) on 16 vCPUs.", "r²SCAN+U single point with density of states (11 atoms, 128 k-points, 1,024-point k-mesh for the density of states, spin-polarised): 2.3 min on 16 vCPUs (Intel Xeon).", "r²SCAN+U+SOC single point with density of states, with its SCF unconverged (11 atoms, 128 k-points, 1,024-point k-mesh for the density of states): 11 min on 16 vCPUs (Intel Xeon).", "r²SCAN+U+SOC single point with density of states (11 atoms, 128 k-points, 1,024-point k-mesh for the density of states): 13 min on 32 vCPUs (AMD EPYC).", "Together these used 38 vCPU-hours."]}}